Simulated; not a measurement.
{"formula": "Sr4RuO6", "space_group": "R-3c", "property": "vacancy", "of": {"defect": "Sr vacancy", "site": ["Sr", "6a", 0, 0, 0.25], "charge": 0}, "method": {"name": "r²SCAN supercell, relaxed in a fixed cell", "program": "dft", "known_error": "In 25 pure metals the vacancy's energy was 0.3 eV from the measured one on average and up to 1.1 eV off, and five vacancies other than O's in compounds with a gap were 0.2 to 1.1 eV too low; no alloy or metallic compound was checked, and of magnetic compounds only two oxides, whose O vacancies were 0.3 and 0.9 eV too high."}, "notes": ["It is in an antiferromagnetic supercell of 88 atoms that repeats every 11.8 Å.", "In the compound the chemical potential of Sr is at most its element's, and wherever it is lower, the vacancy costs less by as much.", "Only the neutral defect was calculated, though in a crystal with a gap a charged one may cost less.", "An element's sites are numbered in the order in which the structure lists them.", "The remaining notes are on the crystal's structure and ground state.", "r²SCAN can choose the wrong magnetic order, or give one to a crystal that really has none."], "caution": "The crystal's structure or ground state is in some doubt; see the notes after the results.", "values": {"formation_energy_with_its_atom_put_in_its_element_eV": 3.94, "the_same_with_no_atom_moved_eV": 5.17, "element_as": "fcc Sr (space group Fm-3m, ferromagnetic in r²SCAN, unlike the real metal; the moments lower that metal by about 8 meV per Sr atom)", "change_of_net_moment_muB": 0.0}, "structure": {"cell": {"a": 9.791, "c": 11.758}, "sites": [["Sr", "6a", 0, 0, 0.25], ["Sr", "18e", 0.3639, 0, 0.25], ["Ru", "6b", 0, 0, 0], ["O", "36f", 0.0275, 0.1842, 0.4018]], "relaxed_in": "r²SCAN", "starting_structure": "a calculated one from the Alexandria database"}, "ground_state": {"method": "r²SCAN", "program": "dft", "energy_above_hull_meV_per_atom": 0, "magnetic_order": "antiferromagnetic"}, "notes_on_the_results": {"notes": ["Of the sites that DFT relaxed, the cheapest is Sr1.", "Relaxing moves the nearest atoms: 6 O by 0.01 Å outwards; 2 Ru by 0.10 Å inwards.", "The crystal's gap in r²SCAN is 0.53 eV, and the vacancy leaves no level deep in it, and no free electrons or holes.", "A learned potential (PET-OMat) gave DFT its first guess, and found no other low minimum by pushing the atoms around this vacancy. Two further starting structures for DFT, on one of the sites, had a new bond between two of the vacancy's anions. Those gave no clearly lower form. Also relaxed: Sr1 from a starting structure with bonded anions, 4.27 eV higher (its largest move is O's 1.16 Å, its shortest new contact is O–O at 1.46 Å and its highest filled level lies about 0.3 eV above the valence band). A further site was relaxed only with that potential, which puts Sr2 higher, though it can misrank them.", "The remaining notes are on the crystal's structure and ground state.", "Without a U, the gap in r²SCAN of a compound with moments on an open d shell can be several times too narrow.", "The ground state leaves out spin–orbit coupling, which is strong on Ru, and can change or remove the moments, and with them the order and any gap."]}, "run_times": {"this_property": ["The learned potential PET-OMat, relaxations of a supercell with a vacancy (87 atoms, 2 defect positions): 59 s on 16 vCPUs (AMD EPYC).", "r²SCAN relaxation in a fixed cell, 5 runs (2×2×2 k-mesh, spin-polarised): from 68 s (87 atoms, 6 steps) to 4.5 min (87 atoms, 8 steps) on 16 vCPUs (AMD EPYC), summing to 15 min.", "r²SCAN single point, 4 runs (spin-polarised): from 24 s (22 atoms, 128 k-points) to 2.2 min (87 atoms, 32 k-points) on 16 vCPUs, summing to 4.7 min.", "r²SCAN single point (22 atoms, 32 k-points, spin-polarised): 16 s on 4 vCPUs (AMD EPYC).", "Together these used 5.5 vCPU-hours.", "Its runs, timed or not, include those on the perfect crystal, but not any shared ones behind its element's energy."]}}